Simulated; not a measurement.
{"formula": "Na2YF6", "space_group": "P-62m", "property": "band gap", "method": {"name": "HSE06, without phonons or spin–orbit coupling", "program": "dft", "known_error": "In our tests HSE06 and r²SCAN disagreed on which magnets are half-metals, as on Co₂MnSi and Co₂FeSi, and we have no test of one spin's gap against measurement."}, "notes": ["HSE06 exaggerates a metal's splitting of the spins, and can make a half-metal of one that really has no such gap, or no moments.", "The calculation keeps the crystal's symmetry, so it could miss a gap that needs orbitals or charges to order, or atoms to pair.", "The remaining notes are on the crystal's structure and ground state.", "r²SCAN can give a metal moments that are too large, or that the real one lacks, and can choose the wrong order."], "caution": "The crystal's structure or ground state is in some doubt; see the notes after the results.", "structure": {"cell": {"a": 5.972, "c": 3.531}, "sites": [["Na", "2c", "1/3", "2/3", 0], ["Y", "1b", 0, 0, 0.5], ["F", "3f", 0.2508, 0, 0], ["F", "3g", 0.6223, 0, 0.5]], "relaxed_in": "r²SCAN", "starting_structure": "a calculated one from the Alexandria database"}, "values": {"band_gap_eV": 0.0, "gap_of_one_spin_eV": 10.37, "sizes_of_the_largest_moments_within_atomic_spheres_μB": {"F": 0.23}}, "ground_state": {"method": "r²SCAN", "program": "dft", "energy_above_hull_meV_per_atom": 70, "band_gap_eV": 0.0, "magnetic_order": "ferromagnetic", "kind_of_order_is_decided_in_this_method": false}, "notes_on_the_results": {"notes": ["It is a half-metal in HSE06: the majority spin has a gap of 10.37 eV, with the Fermi level about 1.2 eV above the gap's lower edge.", "In r²SCAN it is a half-metal too.", "The remaining notes are on the crystal's structure and ground state.", "The magnetic order is undecided, since the lowest states are too close to rank with confidence.", "The crystal's carriers and moments are those of holes in its anions' p bands. A functional without exact exchange spreads such holes too far, and so can a hybrid on the same symmetric structure. A real crystal would probably trap them, on single anions or in bonds between two, and not be a magnetic metal."]}, "run_times": {"this_property": ["HSE06 single point with band energies (9 atoms, 200 k-points, bands at 10 k-points, spin-polarised): 50 s on 16 vCPUs (Intel Xeon)."]}}